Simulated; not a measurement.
{"formula": "LaBO3", "space_group": "P-1", "property": "spin–orbit splittings at the band edges", "method": {"name": "r²SCAN with spin–orbit coupling", "program": "dft", "known_error": "In our tests on 11 semiconductors with no atom heavier than tellurium, r²SCAN's split-off energies were typically 5% under the measured ones (in Carrier and Wei, arXiv:cond-mat/0403409), while its gaps are usually too narrow, and its spin splittings have had only one test against measurement (Sakano et al., arXiv:1205.3005)."}, "notes": ["The bands, and so the gap, were made self-consistent with spin–orbit coupling, with no atom moved.", "The crystal has an inversion, which with time reversal keeps every level twofold, so no band's spins are split.", "Coordinates of k are in the reciprocal axes of the conventional cell.", "The remaining notes are on the crystal's structure and ground state.", "The gap in r²SCAN is typically 20 to 30% too narrow, by our tests."], "structure": {"cell": {"a": 6.488, "b": 6.656, "c": 6.654, "alpha": 95.72, "beta": 104.7, "gamma": 106.53}, "sites": [["La", "2i", 0.0565, 0.2005, 0.2843], ["La", "2i", 0.4522, 0.7418, 0.1713], ["B", "2i", -0.0135, 0.2654, 0.77], ["B", "2i", 0.486, 0.7538, 0.7235], ["O", "2i", 0.07, 0.5554, 0.2553], ["O", "2i", 0.1167, 0.8686, 0.1109], ["O", "2i", 0.1241, 0.1961, 0.672], ["O", "2i", 0.3523, 0.8575, 0.7899], ["O", "2i", 0.4127, 0.3589, 0.1394], ["O", "2i", 0.4522, 0.2233, 0.4558]], "relaxed_in": "r²SCAN", "starting_structure": "a calculated one from the Open Quantum Materials Database"}, "values": {"r²SCAN_gap_without_the_coupling_eV": 5.31, "r²SCAN_gap_with_the_coupling_eV": 5.31, "valence_top_at": "Γ", "conduction_bottom_at": "near k = (0.11, −0.07, 0.17)", "valence_spin_splitting_meV": 0, "valence_spin_splitting_coefficient_α_eV_Å": 0, "conduction_spin_splitting_meV": 0, "conduction_spin_splitting_coefficient_α_eV_Å": 0}, "ground_state": {"method": "r²SCAN", "program": "dft", "energy_above_hull_meV_per_atom": 19, "magnetic_order": "none"}, "notes_on_the_results": {"notes": ["Without the coupling, neither edge is a threefold level that lies clear of the other bands, so no split-off energy is given.", "The remaining notes are on the crystal's structure and ground state.", "The crystal lies 19 meV per atom above another structure of this formula, a measured one (COD 2208746) in space group Pnma."]}, "run_times": {"this_property": ["r²SCAN+SOC single point with band energies (20 atoms, 36 k-points, with a search for the band edges over many further k-points): 21 s on 16 vCPUs (AMD EPYC)."]}}